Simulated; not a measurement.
{"formula": "Rb3YbF6", "space_group": "P2_1/c", "property": "relaxed structure and formation energy", "method": {"name": "r²SCAN", "program": "our DFT code", "known_error": "On oxides and halides in our tests, it missed measured formation enthalpies by 0.07 eV per atom and volumes by 1% on average. Its competing phases and elements may have used any of our builds. Put on one zero, their energies agreed within 0.13 meV per atom in nine of ten, but about one magnetic run in fifty ended in another state."}, "notes": ["A learned potential took the relaxation's first steps, and DFT finished it. No distortion of lower symmetry was looked for, except any that an order of spins or orbitals brings, so the crystal may be unstable against one.", "The values with spin–orbit coupling rest on a further run, with no atom moved and the spins started along c. All the others leave it out. In our tests on six compounds, our DFT code and VASP differed by 0.01 eV per atom on average in the coupling's effect on the formation energy.", "The hull is built from a list of measured and predicted phases of these elements, in the same method. Most of those were relaxed by a learned potential and then loosely by DFT, which in a few left the potential's cell as it was.", "A label such as Rb1 counts that element's sites, in the structure's order.", "The formation energy is relative to bcc Rb, fcc Yb and F₂ molecules.", "r²SCAN binds trivalent Yb too weakly, by about 0.6 eV for each Yb atom beyond its usual error, and divalent YbCl₂ by 0.4, in our tests against measurement. It also puts Yb's filled 4f levels too high, which narrows the gap of a compound of divalent Yb or closes it.", "Beside the open 4f shell of trivalent Ce, Eu or Yb, the gap in r²SCAN usually opens at the 4f levels, and was 4 to 8 times too narrow in our tests on five oxides.", "With spin–orbit coupling a gap in r²SCAN is usually too narrow, so it needn't be nearer the real one than the gap without.", "r²SCAN can choose the wrong magnetic order, or give one to a crystal that really has none."], "caution": "Some of these results are doubtful; see the notes after them.", "values": {"formation_energy_eV_per_atom": -3.44, "energy_above_hull_meV_per_atom": 0, "cohesive_energy_eV_per_atom": 4.39, "band_gap_eV": 1.23, "gap_is_direct": true, "least_direct_gap_eV": 1.23, "density_g_per_cm3": 4.4, "volume_Å3_per_atom": 20.49, "magnetic_order": "ferromagnetic", "kind_of_order_is_decided_in_this_method": false, "net_moment_μB_per_formula_unit": 1.0, "formation_energy_with_spin_orbit_eV_per_atom": -3.452, "band_gap_with_spin_orbit_eV": 0.9, "dimensions_of_bonding": 3, "is_polar": false, "nearest_neighbours_Å": {"Yb–F": 2.14, "Rb–F": 2.72}, "neighbours": {"Rb1": "6 F (2 at 2.72, 2 at 2.75 and 2 at 2.79 Å) [RbF₆ octahedron, angles 83 to 97°]", "Rb2": "8 F at 2.78 to 3.50 Å [1 more F at 3.94 Å]", "Yb": "6 F (4 at 2.14 and 2 at 2.15 Å) [YbF₆ octahedron]", "F1": "1 Yb at 2.14 Å and 4 Rb at 2.72 to 3.27 Å", "F2": "1 Yb at 2.15 Å and 4 Rb (3 at 2.79 to 2.99 and 1 at 3.50 Å)", "F3": "1 Yb at 2.14 Å and 3 Rb (1 at 2.75, 1 at 2.78 and 1 at 2.82 Å)"}, "shortest_distances_of_other_pairs_Å": {"Rb–Rb": 3.81, "Rb–Yb": 3.86}, "lowest_mixture_of_other_formulas": [{"formula": "RbF", "space_group": "Fm-3m", "share_of_atoms": 0.533, "formation_energy_eV_per_atom": -2.87, "structure_is_from": "the Materials Project"}, {"formula": "RbYb3F10", "space_group": "Fm-3m", "share_of_atoms": 0.467, "formation_energy_eV_per_atom": -4.009, "structure_is_by_analogy": true}], "energy_above_that_mixture_meV_per_atom": -39}, "structure": {"cell": {"a": 6.54, "b": 6.781, "c": 11.243, "beta": 124.7}, "sites": [["Rb", "2a", 0, 0, 0], ["Rb", "4e", 0.2287, 0.0492, 0.7459], ["Yb", "2d", 0.5, 0, 0.5], ["F", "4e", 0.1911, 0.1764, 0.4538], ["F", "4e", 0.2616, 0.7457, 0.432], ["F", "4e", 0.3906, 0.0554, 0.2836]], "relaxed_in": "r²SCAN", "before_relaxation": {"source": "a guess, made by putting other elements into another crystal's structure, and relaxing or resizing it with learned potentials", "space_group": "P2_1/c", "cell": {"a": 6.515, "b": 6.771, "c": 11.275, "beta": 124.66}, "sites": [["Rb", "2a", 0, 0, 0], ["Rb", "4e", 0.2267, 0.0533, 0.7448], ["Yb", "2d", 0.5, 0, 0.5], ["F", "4e", 0.1883, 0.1743, 0.4545], ["F", "4e", 0.2641, 0.7421, 0.4289], ["F", "4e", 0.3941, 0.0544, 0.2844]]}}, "notes_on_the_results": {"notes": ["The lowest orders that were compared lie within 1 meV per magnetic atom of each other, so in this method the crystal would order only below about 10 K, if at all, unless other pairs of spins couple more strongly.", "Learned potentials relaxed some other structures of this formula and put them higher, and DFT didn't calculate them. The nearest is in space group Fm-3m, and is estimated to lie about 60 meV per atom higher.", "The relaxed crystal is itself among the listed phases, one built by analogy with a form of Rb₃HoF₆.", "The magnetic order is undecided, since the lowest states are too close to rank with confidence.", "The band gap is direct, at a point near k = (0.24, 0.23, −0.27). Both edges of the gap belong to the minority spin. The valence bands are as high at Γ, to within 0.01 eV. The conduction bands are as low at the zone-boundary point k = (0, 0.5, 0.5), to within 0.01 eV. Here k is in the reciprocal axes of the conventional cell."]}, "run_times": {"relaxation_and_ground_state": ["The learned potential PET-MAD, first guess at the structure, which DFT may not use (20 atoms): 12 s on 4 vCPUs (Intel Xeon).", "Our DFT code, r²SCAN single point, 5 runs (20 atoms, 24 k-points): from 18 s (light settings) to 38 s (spin-polarised) on 4 vCPUs (Intel Xeon), summing to 2.5 min.", "Our DFT code, r²SCAN single point, 9 runs (spin-polarised): from 7 s (20 atoms, 24 k-points, light settings) to 32 s (20 atoms, 96 k-points) on 16 vCPUs, summing to 2.5 min.", "Our DFT code, r²SCAN relaxation (20 atoms, 24 k-points, spin-polarised, 5 steps): 12 s on 16 vCPUs (Intel Xeon).", "Our DFT code, r²SCAN single point with band energies, 3 runs (20 atoms, spin-polarised): from 7 s (18 k-points, bands at 16 k-points) to 79 s (96 k-points, bands at 57 k-points) on 16 vCPUs, summing to 1.8 min.", "Our DFT code, r²SCAN+SOC single point with band energies, 2 runs (20 atoms, 18 k-points): 17 s (bands at 16 k-points) and 28 s (with a search for the band edges over many further k-points) on 16 vCPUs.", "Together these used 94 vCPU-minutes."]}}